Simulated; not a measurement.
{"step": "CH3CH2I* → C2H5* + I*", "covered_by": "CO*, 10 in the cell, or 9.8 a nm²", "face": "Ru(0001)", "about": "Part of a network of reactions for the thermal atomic layer deposition of Ru on itself. The slab was cut from the crystal at rev-vdW-DF2's lattice (a = 2.711, c = 4.276 Å), and is 6.4 Å thick, with its lowest 50% of atoms held. In rev-vdW-DF2's tests of this slab with Cl, CO and an adatom, a finer k-mesh than the energies' moved an energy of adsorption by up to 0.01 eV (0.5%), a wider cell (where the site was the same) by 0.01 eV (0.6%), and more held layers by 0.07 eV (3.3%), where the percentages are of those energies' mean size.", "method": "Plane-wave PAW DFT in our DFT code. rev-vdW-DF2 made the structures and vibrations, from starts that learned potentials proposed, and r²SCAN+rVV10, optB88-vdW and RPBE are single points on those structures. optB88-vdW is close kin to rev-vdW-DF2, so their agreement shows little. RPBE has no dispersion, so it binds large fragments too weakly, to the slab and to each other. A star marks what is adsorbed. Energies are electronic, with no zero-point energy unless they say so. PET-MAD ran with D3 dispersion. The slab is Ru64, with its lowest 32 atoms held, in a cell of 1.02 nm² by 25 Å, with a dipole correction. Its k-mesh is 2×2 shifted for structures and 3×3 shifted for energies, which are extrapolated from a Gaussian smearing of 0.2 eV. Each energy had a search for lower electronic states. rev-vdW-DF2's also tested for a magnet, and the other methods have spin only where it found one. In a bond or a structure the slab's atoms are marked (s) and the layer's (l), and z is from the slab's highest atom under the layer alone. Atoms count as bonded within 1.22 times the sum of their covalent radii plus 0.1 Å, and hollows of different stacking aren't told apart. Wavenumbers are with the slab held still, so by the reduced mass the stretch of a bond to one of its atoms is too low, by up to about half where that atom is much the lighter. The layer is held still too, so the stretch of a heavy atom's bond to one of its light atoms can be several times too low. The layer's copies are spectators, and whatever the equation names is added to them. Every structure has that same count, which stay whole on the slab but are arranged anew, and its energy is taken against the layer alone, as its own search arranged it, which needn't be the lowest way. What is added can squeeze the spectators into the rest of a small cell, which can cost more than on a wide face at this coverage. Only a metal atom that is added, bare or in a complex, may bond to spectators, and not if one of its ligands is their like. Any other bond to one counts as another species, and so as another step. Whether such a layer would form, or last at a process's temperature, isn't tested here. Each reactant and product is at its lowest found, in a cell of its own with the whole layer.", "the_layer_alone_in_rev-vdW-DF2": {"copies_by_their_bonds": {"C to 3 Ru": 7, "C to 1 Ru": 3}}, "search": "The learned potential PET-MAD began 18 scans and 40 guesses with the bonds half made, tried tops in 112 further arrangements of the spectators, and refined the lowest. DFT tried 3 of its lowest paths, and a lower one may exist. Moves between sites, of the spectators too, are taken to be faster than the step.", "known_errors": ["Against 15 barriers of small molecules on Ru, Rh, Ir and NiAl, derived from measurements (three are those of functionals that match molecular beams, one of them RPBE), the mean absolute error was 0.41 eV (46% of the mean size) in rev-vdW-DF2, 0.50 (55%) in r²SCAN+rVV10, 0.35 (39%) in optB88-vdW and 0.16 (18%) in RPBE. On average rev-vdW-DF2 put the 7 from the gas 0.56 eV (77%) too low, the 5 splittings on the surface 0.29 eV (31%) too low and the 3 recombinations 0.28 eV (22%) too high. In rev-vdW-DF2, 29 differences between them of over 0.2 eV (0.87 on average) were 58% off, and 86% had the right sign. So rev-vdW-DF2 missed our pass mark (0.2 eV and 25%, with differences under 50% off and 85% right in sign). RPBE met it. Trends between faces are barely tested. No measured case had a halogen, a precursor or a large ligand, or was on Mo or a silicide.", "That check is of clean faces. Among spectators only two values were checked, water's binding among O on Ru and CO's barrier to burning among O on Rh (with 0.44 of a layer, against the measured 0.5), and the mean absolute error was 0.18 eV (20% of the mean size) in rev-vdW-DF2, 0.33 (37%) in r²SCAN+rVV10, 0.18 (21%) in optB88-vdW and 0.27 (30%) in RPBE. These are too few for a pass.", "A lower arrangement may exist. A fragment that is no step's reactant has seldom had such a start.", "Of 161 random states and tops on covered faces, a search twice as long from another seed found one lower by over 0.1 eV for 29 (18%), by 1.12 eV at most, and only a higher one for 25. It found one for 1 of the 2 that had none.", "In 14 random cases with no spin in the narrower cells, VASP's r²SCAN+rVV10 gave the saddles' heights over their two ends within 0.008 eV of this program's on average (1.0% of their mean size), and 0.04 eV at worst."], "outcome": "The top is a saddle that was converged on DFT's forces, with a negative curvature along its mode. DFT relaxations from its two sides gave the structures before and after it. Those could stop at 0.05 eV/Å, so either may be a shelf and no true minimum.", "top_above_the_reactants_eV": {"covered": {"rev-vdW-DF2": 0.68, "r²SCAN+rVV10": 0.61, "optB88-vdW": 0.71, "RPBE": 1.04, "range": "0.43 eV, 57% of their mean size (0.10 eV without RPBE)"}, "clean": {"rev-vdW-DF2": 0.1, "r²SCAN+rVV10": 0.13, "optB88-vdW": 0.11, "RPBE": 0.16}}, "top_above_the_free_molecule_eV": {"covered": {"rev-vdW-DF2": -0.69, "r²SCAN+rVV10": -0.99, "optB88-vdW": -0.66, "RPBE": 1.31, "range": "2.30 eV, 252% of their mean size (0.33 eV without RPBE)", "signs": "differ, but only by RPBE's"}, "clean": {"rev-vdW-DF2": -1.33, "r²SCAN+rVV10": -1.51, "optB88-vdW": -1.28, "RPBE": -0.28}}, "top_above_the_products_eV": {"covered": {"rev-vdW-DF2": 1.41, "r²SCAN+rVV10": 1.51, "optB88-vdW": 1.31, "RPBE": 0.99, "range": "0.52 eV, 40% of their mean size (0.20 eV without RPBE)"}, "clean": {"rev-vdW-DF2": 1.74, "r²SCAN+rVV10": 1.97, "optB88-vdW": 1.63, "RPBE": 1.49}}, "reaction_energy_eV": {"covered": {"rev-vdW-DF2": -0.73, "r²SCAN+rVV10": -0.9, "optB88-vdW": -0.6, "RPBE": 0.04, "range": "0.94 eV, 166% of their mean size (0.30 eV without RPBE)", "signs": "differ, but only by RPBE's"}, "clean": {"rev-vdW-DF2": -1.63, "r²SCAN+rVV10": -1.84, "optB88-vdW": -1.51, "RPBE": -1.32}}, "rise_of_the_top_from_the_clean_face_eV": {"rev-vdW-DF2": 0.64, "r²SCAN+rVV10": 0.52, "optB88-vdW": 0.62, "RPBE": 1.6, "range": "1.08 eV, 128% of their mean size (0.12 eV without RPBE)", "signs": "agree"}, "rates": {"about": "By transition-state theory, at kT/h over the highest in free energy of the top and the two sides, with no tunnelling, diffusion or count of equivalent paths. Where two fragments meet, a constant is per site, and is to be multiplied by both coverages. The adsorbate's atoms vibrate harmonically on a rigid slab, with imaginary modes and those under 50 cm⁻¹ raised to that, which understates the entropy of what is loosely bound. They leave out the layer's own vibrations and the entropy of its arrangements.", "°C": [200, 300, 400], "forward": {"rev-vdW-DF2_zero_point_change_to_the_top_eV": -0.06, "rev-vdW-DF2_prefactor_over_the_top_at_300_°C_per_s": "1.9e+12", "log10_rate_constant_per_s": {"rev-vdW-DF2": [5.6, 6.8, 7.7], "r²SCAN+rVV10": [6.4, 7.5, 8.2], "optB88-vdW": [5.3, 6.6, 7.5], "RPBE": [1.8, 3.7, 5.0], "range": [4.6, 3.8, 3.2], "range_without_RPBE": [1.1, 0.9, 0.7]}}, "backward": {"rev-vdW-DF2_zero_point_change_to_the_top_eV": 0.0, "rev-vdW-DF2_prefactor_over_the_top_at_300_°C_per_s": "3.1e+13", "log10_rate_constant_per_s": {"rev-vdW-DF2": [-1.5, 1.2, 3.1], "r²SCAN+rVV10": [-2.7, 0.2, 2.3], "optB88-vdW": [-0.5, 2.0, 3.8], "RPBE": [2.9, 4.8, 6.2], "range": [5.6, 4.6, 3.9], "range_without_RPBE": [2.2, 1.8, 1.5]}}, "from_the_gas": {"about": "Of an ideal gas that is trapped at every collision, and then either leaves or takes this step, on 15 sites a nm². It assumes a free way to where the path begins, which may be a ready hole in the layer, so the real chance may be orders of magnitude lower.", "collisions_per_site_and_s_at_10_Pa": [6500.0, 5900.0, 5400.0], "log10_chance_per_collision_if_the_way_in_is_free": {"rev-vdW-DF2": [0.0, 0.0, -0.1], "r²SCAN+rVV10": [0.0, 0.0, 0.0], "optB88-vdW": [0.0, 0.0, -0.1], "RPBE": [-18.7, -16.2, -14.3], "range": [18.7, 16.2, 14.3], "range_without_RPBE": [0.0, 0.0, 0.1]}}}, "in_rev-vdW-DF2": {"apart": {"CH3CH2I*": "I to 3 Ru", "C2H5*": "C to 2 Ru; H to 1 Ru (×2)", "I*": "I to 3 Ru"}, "along_the_path": {"before": {"eV_against_the_top_on_the_structures_mesh": -0.65, "parting_C5–I8_Å": 2.26, "bonded": "I to 3 Ru"}, "top": {"eV_against_the_top_on_the_structures_mesh": 0.0, "parting_C5–I8_Å": 3.28, "bonded": "I to 3 Ru"}, "after": {"eV_against_the_top_on_the_structures_mesh": -0.15, "parting_C5–I8_Å": 3.3, "bonded": "C to 1 Ru; I to 3 Ru"}}, "at_the_top": {"bonds_to_the_slab_Å": {"I8–Ru(s)": [2.67, 2.67, 2.71]}, "own_bonds_Å": {"C1–H2": 1.1, "C1–H3": 1.1, "C1–H4": 1.12, "C1–C5": 1.46, "C5–H6": 1.08, "C5–H7": 1.08}, "bader_charge_e": 0.38, "bader_charges_e": {"C1": 0.0, "H2": 0.1, "H3": 0.01, "H4": 0.08, "C5": -0.1, "H6": 0.1, "H7": 0.1, "I8": 0.07}, "work_function_eV": {"the_layer_alone": 6.91, "with_it": 5.91}, "moment_of_the_cell_μB": 0.39, "wavenumbers_cm-1": "34i 97 107 128 134 157 158 207 237 431 719 809 905 1085 1180 1299 1367 1409 1432 2834 2974 3045 3121 3245", "to_the_nearest_spectators_Å": ["H6–O(l) 2.06", "H2–O(l) 2.32", "C5–O(l) 2.87"], "structure_Å": "C1 0.00 0.00 4.08; H2 0.62 0.89 3.91; H3 -0.97 0.27 4.52; H4 0.58 -0.56 4.85; C5 -0.08 -0.91 2.94; H6 0.86 -1.26 2.53; H7 -0.95 -1.53 2.81; I8 -2.72 0.85 2.10; Ru(s) -1.44 1.66 -0.09; Ru(s) -2.79 -0.67 -0.09; Ru(s) -4.15 1.67 -0.05; O(l) 2.66 -2.27 2.59; O(l) 2.60 0.83 2.69; O(l) -0.06 -3.77 2.68"}}, "notes": ["In RPBE the reactant lies above the free molecule at this structure, so barriers and rates from that state mean little there."], "doubts": ["The barrier to getting through the layer from the gas has no estimate here, and may be what limits this step."], "run_times": ["a search for a fragment's layers with the learned potential PET-MAD (104 atoms): 2,716 s on 16 vCPUs (AMD EPYC).", "anneals by molecular dynamics, and relaxations with a learned potential, and not DFT (84 atoms): 67 s on one shared H100.", "relaxations with a learned potential, and not DFT (84 atoms): 2 s on one shared H100.", "rev-vdW-DF2 relaxation of a slab in our DFT code, 4 runs (84 atoms): 60 to 220 s each on 16 vCPUs (AMD EPYC, Intel Xeon).", "rev-vdW-DF2 single point on a slab in our DFT code, with a search for lower electronic states, 4 runs (84 to 92 atoms): 28 to 727 s each on 16 vCPUs (AMD EPYC, Intel Xeon).", "a search for a fragment's poses with the learned potential PET-MAD (72 atoms): 176 s on 16 vCPUs (AMD EPYC).", "a search for a step's saddles with the learned potential PET-MAD, 2 runs (72 to 92 atoms): 1,914 to 1,967 s each on 16 vCPUs (AMD EPYC).", "a search for a fragment's poses among spectators with the learned potential PET-MAD (92 atoms): 357 s on 16 vCPUs (Intel Xeon).", "rev-vdW-DF2 search for a saddle and its ends in our DFT code, with the learned potential PET-MAD choosing the steps (92 atoms): 1,353 s on 16 vCPUs (Intel Xeon).", "r²SCAN+rVV10 single point on a slab in our DFT code, with a search for lower electronic states, 2 runs (84 to 92 atoms): 264 to 408 s each on 16 vCPUs (AMD EPYC, Intel Xeon).", "optB88-vdW single point on a slab in our DFT code, with a search for lower electronic states, 2 runs (84 to 92 atoms): 328 to 809 s each on 16 vCPUs (Intel Xeon).", "RPBE single point on a slab in our DFT code, with a search for lower electronic states, 2 runs (84 to 92 atoms): 48 to 258 s each on 16 vCPUs (AMD EPYC).", "rev-vdW-DF2 force constants of an adsorbate by finite differences in our DFT code, 2 runs (92 atoms): 586 to 1,256 s each on 16 vCPUs (AMD EPYC, Intel Xeon)."]}